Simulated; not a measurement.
{"property": "migration barrier of a dopant or an impurity", "host": "Ag", "host_structure": "fcc", "guest": "Nb", "defect": "Nb on a site of Ag, paired with a vacancy of Ag", "definition": "The highest point of the lowest path that was found on which the guest can travel without end in at least one direction, counted from the defect's lowest form (a form is a relaxed local minimum). As for diffusion in equilibrium, the path needn't pass through that form, though a guest that starts there has to get out of it first. Only paths on which the vacancy stays within 4.2 Å of the guest's site count, so the path has any way that the vacancy needs round the guest as well as their exchange. It leaves out the energy to form the vacancy.", "method": "Plane-wave PAW DFT in our DFT code, on the host's r²SCAN lattice, with the supercell fixed and all atoms free. Forms were relaxed from many starts and joined by climbing-image elastic bands, in r²SCAN at 420 eV, in 108 sites with 2×2×2 k-points. In all it took 7 relaxations and 7 bands in r²SCAN. r²SCAN's barrier is from single points on the deciding structures, at 520 eV with 4×4×4 k-points. The moments were free, from one start in which none was reversed. There is no zero-point, thermal, spin–orbit or added dispersion term.", "known_errors": "r²SCAN missed 10 measured activation energies of solutes in Cu and Al by 0.23 eV on average (at worst 0.56 too low). No other host was checked. The search can miss a lower form or path. A second one, with other random starts and twice the effort, moved 3 of 97 barriers by over 0.1 eV. VASP, on the same structures, came within 0.02 eV of 18 r²SCAN barriers of closed-shell defects in hosts with a gap, on average, and 0.11 at worst.", "migration_barrier_eV": {"r2SCAN": 0.86}, "r2SCAN_barrier_is_for_travel": "in all three dimensions", "highest_hop_in_which_the_guest_moves": {"top_over_the_lowest_form_eV": {"r2SCAN": 0.86}, "top_over_its_own_lower_end_in_r2SCAN_as_relaxed_eV": 0.75}, "diffusion_by_thermal_vacancies": {"about": "The activation energy is the formation energy, less the binding (positive if they attract), plus the migration barrier, all in r²SCAN.", "r2SCAN_vacancy_formation_eV": 0.86, "r2SCAN_binding_of_the_lowest_pair_eV": 0.0, "r2SCAN_activation_energy_eV": 1.72}, "directions": {"about": "These are r²SCAN's as relaxed, and those by extent count from form A. Directions and planes are in the conventional cell, and stand for their equivalents, which together may span more dimensions than one path does. All but the lowest had a lighter search, and so are upper bounds.", "r2SCAN_barriers_by_extent_of_travel_eV": {"in all three dimensions": 0.89}}, "path": {"about": "Structures and energies here are r²SCAN's as relaxed, before the final single points, and energies count from form A. A letter stands for all of a form's copies by symmetry, and a hop may be taken either way. Up to five of the lowest forms are listed, with those on the path. Other atoms than those named may lie well off their sites.", "forms": {"A": {"r2SCAN_energy_eV": 0.0, "is": "Nb on a site of Ag, with a site of Ag empty 4.1 Å from its own. Nearest to the guest are 12 Ag at 2.90 to 2.91 Å."}, "B": {"r2SCAN_energy_eV": 0.14, "is": "Nb on a site of Ag, with a site of Ag empty 2.9 Å from its own. Nearest to the guest are 11 Ag at 2.87 to 2.95 Å."}}, "hops": [{"hop": 1, "between": ["B", "A"], "largest_moves": "Ag by 2.8 Å", "r2SCAN_energies_along_it_eV": [0.14, 0.24, 0.44, 0.6, 0.51, 0.37, 0.11, 0.0]}, {"hop": 2, "between": ["B", "B"], "largest_moves": "Nb by 2.8 Å", "r2SCAN_energies_along_it_eV": [0.14, 0.27, 0.58, 0.89, 0.77, 0.58, 0.22, 0.14], "is_the_highest": true, "its_moments_or_occupations_change_on_the_way": true}], "a_sequence_of_hops_that_repeats": [1, 2, 1], "at_the_highest_saddle": "Nearest to the guest are 4 Ag at 2.73 Å and 4 Ag at 3.10 Å."}, "r2SCAN_as_relaxed_by_sites_in_the_supercell_eV": {"108": 0.89}, "structures": {"about": "The cells are the host's r²SCAN ones. The atoms are those within 4.5 Å of the guest, in Å from it, as r²SCAN relaxed them. The saddle needn't lie beside the lowest form.", "space_group": "Fm-3m (225)", "conventional_cell_ang": [[4.104, 0.0, 0.0], [0.0, 4.104, 0.0], [0.0, 0.0, 4.104]], "supercell_ang": [[0.0, -12.311, 0.0], [-12.311, 0.0, 0.0], [0.0, 0.0, -12.311]], "lowest_form": ["Nb 0.00 0.00 0.00", "Ag -0.01 -2.05 -2.05", "Ag -0.01 -2.05 2.05", "Ag -0.01 2.05 2.05", "Ag -0.01 2.05 -2.05", "Ag -2.08 0.00 -2.02", "Ag -2.08 0.00 2.02", "Ag -2.08 -2.02 0.00", "Ag -2.08 2.02 0.00", "Ag 2.05 0.00 -2.06", "Ag 2.05 0.00 2.06", "Ag 2.05 -2.06 0.00", "Ag 2.05 2.06 0.00", "Ag -0.01 0.00 -4.11", "Ag -0.01 -4.11 0.00", "Ag -0.01 0.00 4.11", "Ag -0.01 4.11 0.00", "Ag 4.12 0.00 0.00"], "highest_saddle": ["Nb 0.00 0.00 0.00", "Ag -1.07 -1.07 2.27", "Ag -1.07 -1.07 -2.27", "Ag 1.07 1.07 2.27", "Ag 1.07 1.07 -2.27", "Ag 0.96 2.95 0.00", "Ag 2.95 0.96 0.00", "Ag -0.96 -2.95 0.00", "Ag -2.95 -0.96 0.00", "Ag -1.01 3.01 2.03", "Ag 3.01 -1.01 2.03", "Ag -1.01 3.01 -2.03", "Ag 3.01 -1.01 -2.03", "Ag -3.01 1.01 2.03", "Ag 1.01 -3.01 2.03", "Ag -3.01 1.01 -2.03", "Ag 1.01 -3.01 -2.03", "Ag -3.03 3.03 0.00", "Ag 3.03 -3.03 0.00", "Ag -1.05 1.05 4.18", "Ag 1.05 -1.05 4.18", "Ag -1.05 1.05 -4.18", "Ag 1.05 -1.05 -4.18"]}, "warnings_in_any_run_including_those_set_aside": {"cutoff_below_recommended": "The cutoff of 420 eV is below the recommended 500 eV.", "neb_electronic_states": "The barrier may be based on energies from two different electronic states."}, "run_times": ["a stretch of the search, which is many r²SCAN relaxations and elastic bands, in our DFT code, 2 runs (107 atoms): 5,296 to 7,005 s each on 32 vCPUs (Intel Xeon).", "r²SCAN single point, at the higher cutoff and on the finer mesh, in our DFT code, 4 runs (107 atoms): 599 to 729 s each on 32 vCPUs (AMD EPYC).", "r²SCAN relaxation and single point of a cell without the pair, in our DFT code, 2 runs (107 to 108 atoms): 594 to 624 s each on 16 vCPUs (AMD EPYC).", "r²SCAN relaxation and single point of a cell without the pair, in our DFT code (108 atoms): 796 s on 32 vCPUs (AMD EPYC)."]}